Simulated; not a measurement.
{"formula": "Mg2TaVO6", "space_group": "R3", "property": "effective masses", "method": {"name": "r²SCAN+U without spin–orbit coupling or phonons, as the bare bands' conductivity masses, averaged over each edge's carriers at 300 K", "program": "The DFT code and BoltzTraP2 26.3.1"}, "notes": ["A carrier's mass is the harmonic mean over directions.", "The distance to the next band is the least at one k-point, among the states within 0.1 eV of the edge.", "The masses are averaged over magnetic domains.", "Spin–orbit coupling on its heavy atoms can change the masses markedly.", "The moments are held in their order, which a real crystal may have lost at 300 K. Another order, even of nearly the same energy, can halve or double a heavy mass.", "These masses can depend strongly on the U, and with the same U two codes differed by a quarter in one of our tests. Real carriers in such a crystal may hop as small polarons, which are left out.", "The remaining notes are on the crystal's structure and ground state.", "In our tests on oxides, the gap in r²SCAN with a U missed measured ones by 0.5 eV on average, and was about as often too wide as too narrow.", "r²SCAN+U can choose the wrong magnetic order, or give one to a crystal that really has none."], "caution": "Some of these results are doubtful; see the notes after them.", "structure": {"cell": {"a": 5.14, "c": 13.871}, "sites": [["Mg", "3a", 0, 0, 0], ["Mg", "3a", 0, 0, 0.4962], ["Ta", "3a", 0, 0, 0.207], ["V", "3a", 0, 0, 0.7078], ["O", "9b", 0.0398, 0.3482, 0.2744], ["O", "9b", 0.0426, 0.6855, 0.776]], "relaxed_in": "r²SCAN+U (U = 1 eV on V)", "starting_structure": "a calculated one from the Alexandria database"}, "values": {"electron_mass_mₑ": 16, "electron_masses_by_direction_mₑ": {"in the ab plane": 31, "along c": 8.3}, "electron_density_of_states_mass_mₑ": 16, "effective_density_of_conduction_states_at_300_K_per_cm3": 1.6e+21, "distance_to_the_next_conduction_band_of_its_spin_eV": 0.77, "hole_mass_mₑ": 12, "hole_masses_by_direction_mₑ": {"in the ab plane": 21, "along c": 6.8}, "hole_density_of_states_mass_mₑ": 11, "effective_density_of_valence_states_at_300_K_per_cm3": 8.6e+20, "distance_to_the_next_valence_band_of_its_spin_eV": 0.05}, "ground_state": {"method": "r²SCAN+U", "program": "dft", "energy_above_hull_meV_per_atom": 32, "magnetic_order": "antiferromagnetic"}, "notes_on_the_results": {"notes": ["The gap of these bands, 1.59 eV, is well under HSE06's, 3.14, but HSE06 can overstate the gaps of such compounds, so either may be the nearer.", "The magnetic cell is twice as large as the crystal's primitive cell. That folds the bands, so the next band can be the same one, brought from another wavevector."], "on_the_method": {"known_error": "We have no test on magnets or on bands as narrow as its electrons' and holes', whose masses depend strongly on the functional and the U, and whose real carriers often hop as small polarons."}}, "run_times": {"this_property": ["r²SCAN+U single point with band energies, 4 runs (20 atoms, 256 k-points, spin-polarised): from 38 s (bands at 132 k-points) to 95 s (bands at 320 k-points) on 16 vCPUs (AMD EPYC), summing to 5.0 min.", "BoltzTraP2, band interpolation and Boltzmann transport (20 atoms, 6 bands, 379 irreducible k-points): 6 s on 4 vCPUs (Intel Xeon).", "Together these used 81 vCPU-minutes."]}}